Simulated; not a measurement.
{"material": "amorphous Ca₀.₆Ti₀.₄O₁.₄ on GaN", "family": "amorphous insulators on GaN and silicon carbide", "design": {"channel": "GaN", "host": "Ca", "guest": "Ti", "share": 0.4, "nitrogen": 0}, "what": "one periodic stack of amorphous Ca₀.₆Ti₀.₄O₁.₄ and GaN(0001), with two interfaces", "formula": "Ca28Ga120Ti19H18N120O75", "method": "Quenched from the melt with the learned potential PET-MAD, and partly relaxed in r²SCAN with the channel's inner planes held. The barriers use this stack's line-up, HSE06 edges for the channel, and dielectric-dependent PBE0 edges for the vibrating glass. The channel is two mirrored halves, whose backs are capped with hydrogen and face each other across a gap.", "check_against_measurements": {"summary": "Barriers for holes were compared with 18 photoemission values from three groups, mostly of simple oxides on GaN. A change of insulator within one group's values was 0.63 eV off, against 1.03 eV for predicting no change, but among the metal oxides alone it was hardly better than predicting no change. Barriers for electrons failed the same check (1.6 eV off, no better than no change), and oxynitrides, the interface's own dipole and the other properties are unchecked.", "properties": {"barrier for holes": {"bar": "missed, with an error in a change of 0.63 eV, where 0.5 was allowed and predicting no change gives 1.03", "least_change_taken_as_resolved": "0.65 eV"}}, "failed": {"barrier for electrons": "an error in a change of 1.63 eV, against a bar of 0.50 and 1.60 for predicting no change"}}, "known_limit": "Against 12 measured cases on GaN and SiC, ten of this method's conduction edges were within about 0.8 eV, as often high as low. MgO's was about 3 eV too low, and that of an oxide of Al and Ti 1.5 eV too high. So a change in the barrier for electrons between insulators was no better than predicting none.", "caveats": ["By our own rule, a cell is partly crystallised if its cations' strongest Bragg peak is over half a perfect crystal's. Glassy ones have 0.15 to 0.4 of it, and some lie between.", "The hybrid's gaps of these glasses can miss those of real films by about 2 eV either way. Silica's is 9.9 eV against a measured 8.9 (Afanas'ev and Stesmans, 2000), and MgO's barriers on GaN are 2.3 eV for holes and 0.1 for electrons, against a measured 1.2 and 2.8 (Supardan and colleagues, 2019)."], "quench_ps": 13.8, "partly_crystallised": false, "strongest_bragg_peak_of_the_cations": 0.336, "barriers_ev": {"electrons": 1.877, "holes": 0.927}, "r2scan_gap_at_one_k_point_ev": 2.271, "largest_force_left_ev_angstrom": 0.065, "structure_from_learned_potential": {"lattice_angstrom": [[9.567, 5.524, 0.0], [-9.567, 5.524, 0.0], [0.0, 0.0, 47.642]], "sites_fractional": [["Ga", 0.9944, 0.4982, 0.5907], ["Ga", 0.1676, 0.8347, 0.5877], ["Ga", 0.0032, 0.0059, 0.5915], ["Ga", 0.1717, 0.337, 0.5899], ["Ga", 0.3331, 0.6655, 0.5905], ["Ga", 0.3369, 0.1648, 0.5901], ["Ga", 0.5021, 0.5032, 0.5919], ["Ga", 0.6662, 0.8349, 0.588], ["Ga", 0.4966, 0.9977, 0.5887], ["Ga", 0.6643, 0.3309, 0.5777], ["Ga", 0.8335, 0.674, 0.5893], ["Ga", 0.8336, 0.166, 0.5882], ["N", 0.1621, 0.6636, 0.5762], ["N", 0.3346, 0.9999, 0.5747], ["N", 0.1719, 0.1692, 0.5762], ["N", 0.3375, 0.5016, 0.5757], ["N", 0.4985, 0.8338, 0.5753], ["N", 0.4982, 0.3345, 0.5752], ["N", 0.6656, 0.6685, 0.5755], ["N", 0.8354, 0.0014, 0.5755], ["N", 0.6651, 0.1632, 0.5744], ["N", 0.8311, 0.5025, 0.575], ["N", 0.0013, 0.8372, 0.5758], ["N", 0.9998, 0.334, 0.5764], ["Ga", 0.1667, 0.6662, 0.5351], ["Ga", 0.3335, 0.0002, 0.5342], ["Ga", 0.1668, 0.1668, 0.5353], ["Ga", 0.334, 0.5004, 0.5351], ["Ga", 0.4992, 0.8324, 0.5346], ["Ga", 0.4958, 0.3338, 0.5336], ["Ga", 0.6659, 0.6663, 0.5348], ["Ga", 0.8343, 0.9996, 0.5346], ["Ga", 0.6665, 0.1629, 0.5329], ["Ga", 0.8368, 0.5038, 0.5334], ["Ga", 0.0004, 0.8348, 0.5349], ["Ga", 0.0009, 0.3339, 0.5351], ["N", 0.0, 0.5, 0.521], ["N", 0.1667, 0.8333, 0.521], ["N", 0.0, 0.0, 0.521], ["N", 0.1667, 0.3333, 0.521], ["N", 0.3333, 0.6667, 0.521], ["N", 0.3333, 0.1667, 0.521], ["N", 0.5, 0.5, 0.521], ["N", 0.6667, 0.8333, 0.521], ["N", 0.5, 0.0, 0.521], ["N", 0.6667, 0.3333, 0.521], ["N", 0.8333, 0.6667, 0.521], ["N", 0.8333, 0.1667, 0.521], ["Ga", 0.0, 0.5, 0.4799], ["Ga", 0.1667, 0.8333, 0.4799], ["Ga", 0.0, 0.0, 0.4799], ["Ga", 0.1667, 0.3333, 0.4799], ["Ga", 0.3333, 0.6667, 0.4799], ["Ga", 0.3333, 0.1667, 0.4799], ["Ga", 0.5, 0.5, 0.4799], ["Ga", 0.6667, 0.8333, 0.4799], ["Ga", 0.5, 0.0, 0.4799], ["Ga", 0.6667, 0.3333, 0.4799], ["Ga", 0.8333, 0.6667, 0.4799], ["Ga", 0.8333, 0.1667, 0.4799], ["N", 0.1667, 0.6667, 0.4665], ["N", 0.3333, 1.0, 0.4665], ["N", 0.1667, 0.1667, 0.4665], ["N", 0.3333, 0.5, 0.4665], ["N", 0.5, 0.8333, 0.4665], ["N", 0.5, 0.3333, 0.4665], ["N", 0.6667, 0.6667, 0.4665], ["N", 0.8333, 1.0, 0.4665], ["N", 0.6667, 0.1667, 0.4665], ["N", 0.8333, 0.5, 0.4665], ["N", 0.0, 0.8333, 0.4665], ["N", 1.0, 0.3333, 0.4665], ["Ga", 0.1667, 0.6667, 0.4254], ["Ga", 0.3333, 1.0, 0.4254], ["Ga", 0.1667, 0.1667, 0.4254], ["Ga", 0.3333, 0.5, 0.4254], ["Ga", 0.5, 0.8333, 0.4254], ["Ga", 0.5, 0.3333, 0.4254], ["Ga", 0.6667, 0.6667, 0.4254], ["Ga", 0.8333, 1.0, 0.4254], ["Ga", 0.6667, 0.1667, 0.4254], ["Ga", 0.8333, 0.5, 0.4254], ["Ga", 0.0, 0.8333, 0.4254], ["Ga", 1.0, 0.3333, 0.4254], ["N", 0.0, 0.5, 0.4119], ["N", 0.1667, 0.8333, 0.4119], ["N", 0.0, 0.0, 0.4119], ["N", 0.1667, 0.3333, 0.4119], ["N", 0.3333, 0.6667, 0.4119], ["N", 0.3333, 0.1667, 0.4119], ["N", 0.5, 0.5, 0.4119], ["N", 0.6667, 0.8333, 0.4119], ["N", 0.5, 0.0, 0.4119], ["N", 0.6667, 0.3333, 0.4119], ["N", 0.8333, 0.6667, 0.4119], ["N", 0.8333, 0.1667, 0.4119], ["Ga", 0.0, 0.5, 0.3709], ["Ga", 0.1667, 0.8333, 0.3709], ["Ga", 0.0, 0.0, 0.3709], ["Ga", 0.1667, 0.3333, 0.3709], ["Ga", 0.3333, 0.6667, 0.3709], ["Ga", 0.3333, 0.1667, 0.3709], ["Ga", 0.5, 0.5, 0.3709], ["Ga", 0.6667, 0.8333, 0.3709], ["Ga", 0.5, 0.0, 0.3709], ["Ga", 0.6667, 0.3333, 0.3709], ["Ga", 0.8333, 0.6667, 0.3709], ["Ga", 0.8333, 0.1667, 0.3709], ["N", 0.1667, 0.6667, 0.3574], ["N", 0.3333, 1.0, 0.3574], ["N", 0.1667, 0.1667, 0.3574], ["N", 0.3333, 0.5, 0.3574], ["N", 0.5, 0.8333, 0.3574], ["N", 0.5, 0.3333, 0.3574], ["N", 0.6667, 0.6667, 0.3574], ["N", 0.8333, 1.0, 0.3574], ["N", 0.6667, 0.1667, 0.3574], ["N", 0.8333, 0.5, 0.3574], ["N", 0.0, 0.8333, 0.3574], ["N", 1.0, 0.3333, 0.3574], ["H", 0.3333, 1.0, 0.336], ["H", 0.1667, 0.1667, 0.336], ["H", 0.3333, 0.5, 0.336], ["H", 0.5, 0.8333, 0.336], ["H", 0.6667, 0.6667, 0.336], ["H", 0.6667, 0.1667, 0.336], ["H", 0.8333, 0.5, 0.336], ["H", 0.0, 0.8333, 0.336], ["H", 1.0, 0.3333, 0.336], ["Ga", 0.0058, 0.5028, 0.0011], ["Ga", 0.1715, 0.8345, 0.0005], ["Ga", 0.0041, 0.0008, 0.0017], ["Ga", 0.1685, 0.3298, 0.0004], ["Ga", 0.3344, 0.6671, 0.9996], ["Ga", 0.3382, 0.1665, 0.0011], ["Ga", 0.5072, 0.5035, 0.9987], ["Ga", 0.6725, 0.8333, 0.9975], ["Ga", 0.5045, 0.0015, 0.9983], ["Ga", 0.6688, 0.332, 0.0013], ["Ga", 0.8378, 0.6703, 0.0014], ["Ga", 0.8346, 0.1658, 0.0012], ["N", 0.1713, 0.669, 0.0144], ["N", 0.3389, 0.0, 0.0132], ["N", 0.1714, 0.1664, 0.0146], ["N", 0.3364, 0.5002, 0.0122], ["N", 0.5043, 0.8342, 0.0117], ["N", 0.5033, 0.3355, 0.0131], ["N", 0.6702, 0.6689, 0.0137], ["N", 0.8356, 0.9992, 0.0135], ["N", 0.6673, 0.1652, 0.0142], ["N", 0.836, 0.5005, 0.0133], ["N", 0.006, 0.8349, 0.0143], ["N", 0.0029, 0.3335, 0.0132], ["Ga", 0.1677, 0.6673, 0.0549], ["Ga", 0.3345, 0.9998, 0.0543], ["Ga", 0.1673, 0.1667, 0.055], ["Ga", 0.3341, 0.5003, 0.0538], ["Ga", 0.5011, 0.8338, 0.0534], ["Ga", 0.5005, 0.3342, 0.0544], ["Ga", 0.6667, 0.6673, 0.0543], ["Ga", 0.8329, 0.999, 0.0544], ["Ga", 0.6661, 0.1659, 0.0547], ["Ga", 0.8337, 0.5002, 0.0545], ["Ga", 0.0011, 0.8335, 0.0549], ["Ga", 0.0005, 0.3333, 0.0545], ["N", 0.0, 0.5, 0.0679], ["N", 0.1667, 0.8333, 0.0679], ["N", 0.0, 0.0, 0.0679], ["N", 0.1667, 0.3333, 0.0679], ["N", 0.3333, 0.6667, 0.0679], ["N", 0.3333, 0.1667, 0.0679], ["N", 0.5, 0.5, 0.0679], ["N", 0.6667, 0.8333, 0.0679], ["N", 0.5, 0.0, 0.0679], ["N", 0.6667, 0.3333, 0.0679], ["N", 0.8333, 0.6667, 0.0679], ["N", 0.8333, 0.1667, 0.0679], ["Ga", 0.0, 0.5, 0.109], ["Ga", 0.1667, 0.8333, 0.109], ["Ga", 0.0, 0.0, 0.109], ["Ga", 0.1667, 0.3333, 0.109], ["Ga", 0.3333, 0.6667, 0.109], ["Ga", 0.3333, 0.1667, 0.109], ["Ga", 0.5, 0.5, 0.109], ["Ga", 0.6667, 0.8333, 0.109], ["Ga", 0.5, 0.0, 0.109], ["Ga", 0.6667, 0.3333, 0.109], ["Ga", 0.8333, 0.6667, 0.109], ["Ga", 0.8333, 0.1667, 0.109], ["N", 0.1667, 0.6667, 0.1225], ["N", 0.3333, 1.0, 0.1225], ["N", 0.1667, 0.1667, 0.1225], ["N", 0.3333, 0.5, 0.1225], ["N", 0.5, 0.8333, 0.1225], ["N", 0.5, 0.3333, 0.1225], ["N", 0.6667, 0.6667, 0.1225], ["N", 0.8333, 1.0, 0.1225], ["N", 0.6667, 0.1667, 0.1225], ["N", 0.8333, 0.5, 0.1225], ["N", 0.0, 0.8333, 0.1225], ["N", 1.0, 0.3333, 0.1225], ["Ga", 0.1667, 0.6667, 0.1635], ["Ga", 0.3333, 1.0, 0.1635], ["Ga", 0.1667, 0.1667, 0.1635], ["Ga", 0.3333, 0.5, 0.1635], ["Ga", 0.5, 0.8333, 0.1635], ["Ga", 0.5, 0.3333, 0.1635], ["Ga", 0.6667, 0.6667, 0.1635], ["Ga", 0.8333, 1.0, 0.1635], ["Ga", 0.6667, 0.1667, 0.1635], ["Ga", 0.8333, 0.5, 0.1635], ["Ga", 0.0, 0.8333, 0.1635], ["Ga", 1.0, 0.3333, 0.1635], ["N", 0.0, 0.5, 0.177], ["N", 0.1667, 0.8333, 0.177], ["N", 0.0, 0.0, 0.177], ["N", 0.1667, 0.3333, 0.177], ["N", 0.3333, 0.6667, 0.177], ["N", 0.3333, 0.1667, 0.177], ["N", 0.5, 0.5, 0.177], ["N", 0.6667, 0.8333, 0.177], ["N", 0.5, 0.0, 0.177], ["N", 0.6667, 0.3333, 0.177], ["N", 0.8333, 0.6667, 0.177], ["N", 0.8333, 0.1667, 0.177], ["Ga", 0.0, 0.5, 0.2181], ["Ga", 0.1667, 0.8333, 0.2181], ["Ga", 0.0, 0.0, 0.2181], ["Ga", 0.1667, 0.3333, 0.2181], ["Ga", 0.3333, 0.6667, 0.2181], ["Ga", 0.3333, 0.1667, 0.2181], ["Ga", 0.5, 0.5, 0.2181], ["Ga", 0.6667, 0.8333, 0.2181], ["Ga", 0.5, 0.0, 0.2181], ["Ga", 0.6667, 0.3333, 0.2181], ["Ga", 0.8333, 0.6667, 0.2181], ["Ga", 0.8333, 0.1667, 0.2181], ["N", 0.1667, 0.6667, 0.2315], ["N", 0.3333, 1.0, 0.2315], ["N", 0.1667, 0.1667, 0.2315], ["N", 0.3333, 0.5, 0.2315], ["N", 0.5, 0.8333, 0.2315], ["N", 0.5, 0.3333, 0.2315], ["N", 0.6667, 0.6667, 0.2315], ["N", 0.8333, 1.0, 0.2315], ["N", 0.6667, 0.1667, 0.2315], ["N", 0.8333, 0.5, 0.2315], ["N", 0.0, 0.8333, 0.2315], ["N", 1.0, 0.3333, 0.2315], ["H", 0.3333, 1.0, 0.2529], ["H", 0.1667, 0.1667, 0.2529], ["H", 0.3333, 0.5, 0.2529], ["H", 0.5, 0.8333, 0.2529], ["H", 0.6667, 0.6667, 0.2529], ["H", 0.6667, 0.1667, 0.2529], ["H", 0.8333, 0.5, 0.2529], ["H", 0.0, 0.8333, 0.2529], ["H", 1.0, 0.3333, 0.2529], ["O", 0.0243, 0.9511, 0.8499], ["O", 0.0224, 0.7037, 0.9196], ["O", 0.5088, 0.9936, 0.7989], ["Ti", 0.4793, 0.1651, 0.7391], ["Ca", 0.3034, 0.4984, 0.8268], ["Ti", 0.6553, 0.1287, 0.883], ["O", 0.1195, 0.4285, 0.7368], ["O", 0.3378, 0.8636, 0.6755], ["Ca", 0.5131, 0.4695, 0.7123], ["O", 0.5059, 0.6439, 0.6894], ["O", 0.2724, 0.1681, 0.8199], ["O", 0.0894, 0.1536, 0.7344], ["Ca", 0.7598, 0.4359, 0.7644], ["Ca", 0.9413, 0.1024, 0.7785], ["O", 0.0952, 0.455, 0.8601], ["O", 0.8365, 0.3072, 0.9172], ["O", 0.5067, 0.0063, 0.6285], ["Ca", 0.2484, 0.1943, 0.7701], ["Ti", 0.9777, 0.3338, 0.8919], ["O", 0.3038, 0.0157, 0.8748], ["O", 0.6426, 0.1938, 0.7565], ["Ti", 0.1995, 0.1676, 0.9436], ["O", 0.5612, 0.1791, 0.9087], ["O", 0.9665, 0.206, 0.6903], ["Ca", 0.4866, 0.1696, 0.8219], ["O", 0.4646, 0.3166, 0.7484], ["O", 0.5278, 0.0101, 0.8571], ["Ca", 0.8637, 0.0284, 0.9319], ["Ca", 0.9917, 0.3206, 0.6498], ["Ca", 0.7172, 0.4484, 0.6393], ["O", 0.1754, 0.3423, 0.6281], ["O", 0.0145, 0.0201, 0.6292], ["O", 0.8006, 0.1549, 0.6272], ["Ti", 0.9949, 0.8363, 0.9398], ["O", 0.0276, 0.5325, 0.963], ["O", 0.517, 0.0179, 0.9586], ["Ca", 0.8699, 0.9884, 0.7104], ["Ca", 0.1563, 0.6601, 0.6508], ["Ca", 0.3474, 0.5152, 0.6563], ["O", 0.7927, 0.075, 0.7432], ["O", 0.6763, 0.3145, 0.9624], ["O", 0.1704, 0.3011, 0.9621], ["Ca", 0.2057, 0.8908, 0.7115], ["Ti", 0.8357, 0.62, 0.7041], ["Ca", 0.9299, 0.7519, 0.8772], ["O", 0.5009, 0.8744, 0.7491], ["O", 0.8152, 0.2585, 0.8641], ["O", 0.2514, 0.905, 0.8207], ["O", 0.8507, 0.6909, 0.9629], ["Ti", 0.3299, 0.9848, 0.6502], ["O", 0.3677, 0.1538, 0.6279], ["O", 0.0195, 0.0045, 0.9629], ["O", 0.6776, 0.9905, 0.6807], ["Ti", 0.2024, 0.6308, 0.8789], ["Ti", 0.6588, 0.9975, 0.6437], ["O", 0.509, 0.3482, 0.8556], ["O", 0.1263, 0.7266, 0.8649], ["Ca", 0.1737, 0.1309, 0.8774], ["O", 0.7063, 0.5534, 0.9134], ["O", 0.8603, 0.794, 0.6908], ["O", 0.6612, 0.3912, 0.808], ["O", 0.328, 0.6621, 0.6279], ["Ti", 0.3139, 0.8892, 0.8551], ["Ti", 0.6333, 0.0123, 0.7698], ["O", 0.2092, 0.0078, 0.6728], ["Ca", 0.7518, 0.2042, 0.7124], ["Ti", 0.6258, 0.4952, 0.8339], ["Ti", 0.6825, 0.1768, 0.9428], ["Ca", 0.0007, 0.8426, 0.6522], ["O", 0.3553, 0.7189, 0.8561], ["O", 0.3163, 0.6695, 0.9605], ["O", 0.6789, 0.0255, 0.9096], ["O", 0.8799, 0.4551, 0.7194], ["O", 0.8005, 0.58, 0.8489], ["O", 0.1401, 0.3283, 0.7914], ["Ca", 0.3209, 0.487, 0.9351], ["Ti", 0.1243, 0.2974, 0.7115], ["O", 0.2796, 0.3357, 0.6914], ["Ti", 0.1622, 0.6721, 0.9407], ["O", 0.1892, 0.8534, 0.6269], ["O", 0.1405, 0.5005, 0.683], ["O", 0.6803, 0.8283, 0.9588], ["O", 0.0301, 0.6815, 0.69], ["Ca", 0.5699, 0.8423, 0.8266], ["O", 0.2974, 0.7765, 0.9106], ["O", 0.7458, 0.5974, 0.7359], ["O", 0.1352, 0.0063, 0.919], ["O", 0.7304, 0.9662, 0.7953], ["O", 0.6938, 0.5081, 0.6811], ["O", 0.3104, 0.0225, 0.7509], ["O", 0.2982, 0.2849, 0.9143], ["O", 0.1292, 0.5079, 0.9123], ["Ca", 0.507, 0.83, 0.9324], ["O", 0.5241, 0.4976, 0.6296], ["O", 0.5251, 0.6534, 0.914], ["O", 0.8289, 0.67, 0.6274], ["O", 0.182, 0.6997, 0.7359], ["O", 0.809, 0.1504, 0.9629], ["Ca", 0.8414, 0.4999, 0.9375], ["O", 0.9553, 0.45, 0.7873], ["Ti", 0.1336, 0.9884, 0.8193], ["Ca", 0.6713, 0.6962, 0.6576], ["Ca", 0.2088, 0.1866, 0.6517], ["Ti", 0.0712, 0.5557, 0.7131], ["O", 0.5399, 0.6001, 0.8263], ["Ca", 0.3089, 0.8327, 0.776], ["Ti", 0.1196, 0.467, 0.7762], ["O", 0.6658, 0.8544, 0.627], ["O", 0.5266, 0.5229, 0.9603], ["Ti", 0.6622, 0.6614, 0.9353], ["O", 0.0566, 0.9869, 0.7868], ["O", 0.857, 0.8281, 0.9175], ["O", 0.1735, 0.8319, 0.961], ["Ca", 0.3392, 0.9997, 0.925], ["Ca", 0.4719, 0.8114, 0.7043], ["O", 0.0133, 0.1995, 0.8978], ["Ca", 0.8905, 0.4469, 0.8326], ["Ca", 0.5211, 0.3608, 0.9012], ["O", 0.3334, 0.1549, 0.9619], ["O", 0.2614, 0.6147, 0.7935], ["O", 0.5196, 0.1573, 0.7034], ["O", 0.9534, 0.4817, 0.6285]]}, "structure_after_r2scan": {"lattice_angstrom": [[9.567, 5.524, 0.0], [-9.567, 5.524, 0.0], [0.0, 0.0, 47.642]], "sites_fractional": [["Ga", 0.9927, 0.4978, 0.5906], ["Ga", 0.1664, 0.8348, 0.5878], ["Ga", 0.002, 0.0056, 0.5915], ["Ga", 0.1698, 0.3365, 0.5901], ["Ga", 0.3313, 0.6655, 0.5906], ["Ga", 0.3363, 0.1651, 0.5902], ["Ga", 0.5002, 0.5035, 0.5917], ["Ga", 0.6651, 0.8348, 0.588], ["Ga", 0.4953, 0.9975, 0.5887], ["Ga", 0.6646, 0.3314, 0.578], ["Ga", 0.8319, 0.6732, 0.5896], ["Ga", 0.8321, 0.1653, 0.5884], ["N", 0.1611, 0.664, 0.5761], ["N", 0.3336, 0.0001, 0.5748], ["N", 0.1712, 0.1693, 0.5763], ["N", 0.3356, 0.5014, 0.5758], ["N", 0.4975, 0.8338, 0.5753], ["N", 0.4981, 0.3349, 0.5754], ["N", 0.6644, 0.6685, 0.5755], ["N", 0.8342, 0.0012, 0.5755], ["N", 0.6641, 0.1632, 0.5745], ["N", 0.8304, 0.5031, 0.5748], ["N", 0.9999, 0.8368, 0.5759], ["N", 0.9982, 0.3333, 0.5763], ["Ga", 0.1666, 0.6663, 0.5352], ["Ga", 0.3333, 0.0002, 0.5343], ["Ga", 0.1667, 0.1669, 0.5355], ["Ga", 0.3336, 0.5004, 0.5353], ["Ga", 0.499, 0.8324, 0.5347], ["Ga", 0.4958, 0.3339, 0.5338], ["Ga", 0.6659, 0.6665, 0.5349], ["Ga", 0.8342, 0.9996, 0.5347], ["Ga", 0.6664, 0.1629, 0.5331], ["Ga", 0.8367, 0.504, 0.5335], ["Ga", 0.0001, 0.8347, 0.535], ["Ga", 0.0007, 0.3338, 0.5351], ["N", 0.0, 0.5, 0.521], ["N", 0.1667, 0.8333, 0.521], ["N", 0.0, 0.0, 0.521], ["N", 0.1667, 0.3333, 0.521], ["N", 0.3333, 0.6667, 0.521], ["N", 0.3333, 0.1667, 0.521], ["N", 0.5, 0.5, 0.521], ["N", 0.6667, 0.8333, 0.521], ["N", 0.5, 0.0, 0.521], ["N", 0.6667, 0.3333, 0.521], ["N", 0.8333, 0.6667, 0.521], ["N", 0.8333, 0.1667, 0.521], ["Ga", 0.0, 0.5, 0.4799], ["Ga", 0.1667, 0.8333, 0.4799], ["Ga", 0.0, 0.0, 0.4799], ["Ga", 0.1667, 0.3333, 0.4799], ["Ga", 0.3333, 0.6667, 0.4799], ["Ga", 0.3333, 0.1667, 0.4799], ["Ga", 0.5, 0.5, 0.4799], ["Ga", 0.6667, 0.8333, 0.4799], ["Ga", 0.5, 0.0, 0.4799], ["Ga", 0.6667, 0.3333, 0.4799], ["Ga", 0.8333, 0.6667, 0.4799], ["Ga", 0.8333, 0.1667, 0.4799], ["N", 0.1667, 0.6667, 0.4665], ["N", 0.3333, 1.0, 0.4665], ["N", 0.1667, 0.1667, 0.4665], ["N", 0.3333, 0.5, 0.4665], ["N", 0.5, 0.8333, 0.4665], ["N", 0.5, 0.3333, 0.4665], ["N", 0.6667, 0.6667, 0.4665], ["N", 0.8333, 1.0, 0.4665], ["N", 0.6667, 0.1667, 0.4665], ["N", 0.8333, 0.5, 0.4665], ["N", 0.0, 0.8333, 0.4665], ["N", 1.0, 0.3333, 0.4665], ["Ga", 0.1667, 0.6667, 0.4254], ["Ga", 0.3333, 1.0, 0.4254], ["Ga", 0.1667, 0.1667, 0.4254], ["Ga", 0.3333, 0.5, 0.4254], ["Ga", 0.5, 0.8333, 0.4254], ["Ga", 0.5, 0.3333, 0.4254], ["Ga", 0.6667, 0.6667, 0.4254], ["Ga", 0.8333, 1.0, 0.4254], ["Ga", 0.6667, 0.1667, 0.4254], ["Ga", 0.8333, 0.5, 0.4254], ["Ga", 0.0, 0.8333, 0.4254], ["Ga", 1.0, 0.3333, 0.4254], ["N", 0.0, 0.5, 0.4119], ["N", 0.1667, 0.8333, 0.4119], ["N", 0.0, 0.0, 0.4119], ["N", 0.1667, 0.3333, 0.4119], ["N", 0.3333, 0.6667, 0.4119], ["N", 0.3333, 0.1667, 0.4119], ["N", 0.5, 0.5, 0.4119], ["N", 0.6667, 0.8333, 0.4119], ["N", 0.5, 0.0, 0.4119], ["N", 0.6667, 0.3333, 0.4119], ["N", 0.8333, 0.6667, 0.4119], ["N", 0.8333, 0.1667, 0.4119], ["Ga", 0.0, 0.5, 0.3709], ["Ga", 0.1667, 0.8333, 0.3709], ["Ga", 0.0, 0.0, 0.3709], ["Ga", 0.1667, 0.3333, 0.3709], ["Ga", 0.3333, 0.6667, 0.3709], ["Ga", 0.3333, 0.1667, 0.3709], ["Ga", 0.5, 0.5, 0.3709], ["Ga", 0.6667, 0.8333, 0.3709], ["Ga", 0.5, 0.0, 0.3709], ["Ga", 0.6667, 0.3333, 0.3709], ["Ga", 0.8333, 0.6667, 0.3709], ["Ga", 0.8333, 0.1667, 0.3709], ["N", 0.1667, 0.6667, 0.3574], ["N", 0.3333, 1.0, 0.3574], ["N", 0.1667, 0.1667, 0.3574], ["N", 0.3333, 0.5, 0.3574], ["N", 0.5, 0.8333, 0.3574], ["N", 0.5, 0.3333, 0.3574], ["N", 0.6667, 0.6667, 0.3574], ["N", 0.8333, 1.0, 0.3574], ["N", 0.6667, 0.1667, 0.3574], ["N", 0.8333, 0.5, 0.3574], ["N", 0.0, 0.8333, 0.3574], ["N", 1.0, 0.3333, 0.3574], ["H", 0.3333, 1.0, 0.336], ["H", 0.1667, 0.1667, 0.336], ["H", 0.3333, 0.5, 0.336], ["H", 0.5, 0.8333, 0.336], ["H", 0.6667, 0.6667, 0.336], ["H", 0.6667, 0.1667, 0.336], ["H", 0.8333, 0.5, 0.336], ["H", 0.0, 0.8333, 0.336], ["H", 1.0, 0.3333, 0.336], ["Ga", 0.0031, 0.5019, 0.001], ["Ga", 0.1688, 0.8334, 0.0003], ["Ga", 0.0015, 0.9998, 0.0015], ["Ga", 0.1656, 0.3284, 0.0003], ["Ga", 0.3314, 0.666, 0.9994], ["Ga", 0.3352, 0.1653, 0.0008], ["Ga", 0.5041, 0.5022, 0.9988], ["Ga", 0.6695, 0.8318, 0.9975], ["Ga", 0.5018, 0.0005, 0.9983], ["Ga", 0.6664, 0.3308, 0.0012], ["Ga", 0.835, 0.6692, 0.0013], ["Ga", 0.8315, 0.1643, 0.001], ["N", 0.1689, 0.6683, 0.0144], ["N", 0.3365, 0.9991, 0.0131], ["N", 0.1691, 0.1653, 0.0145], ["N", 0.3336, 0.4992, 0.0123], ["N", 0.5018, 0.8332, 0.0117], ["N", 0.5007, 0.3341, 0.013], ["N", 0.6676, 0.6676, 0.0137], ["N", 0.8332, 0.9981, 0.0134], ["N", 0.665, 0.1642, 0.0142], ["N", 0.8336, 0.4996, 0.0134], ["N", 0.0036, 0.834, 0.0142], ["N", 0.0001, 0.3323, 0.0131], ["Ga", 0.1674, 0.6673, 0.0548], ["Ga", 0.3342, 0.9997, 0.0542], ["Ga", 0.1671, 0.1665, 0.0549], ["Ga", 0.3337, 0.5002, 0.0538], ["Ga", 0.5007, 0.8337, 0.0534], ["Ga", 0.5, 0.334, 0.0543], ["Ga", 0.6664, 0.6672, 0.0543], ["Ga", 0.8326, 0.999, 0.0543], ["Ga", 0.6658, 0.1657, 0.0547], ["Ga", 0.8334, 0.5001, 0.0545], ["Ga", 0.0008, 0.8335, 0.0548], ["Ga", 0.0001, 0.3331, 0.0544], ["N", 0.0, 0.5, 0.0679], ["N", 0.1667, 0.8333, 0.0679], ["N", 0.0, 0.0, 0.0679], ["N", 0.1667, 0.3333, 0.0679], ["N", 0.3333, 0.6667, 0.0679], ["N", 0.3333, 0.1667, 0.0679], ["N", 0.5, 0.5, 0.0679], ["N", 0.6667, 0.8333, 0.0679], ["N", 0.5, 0.0, 0.0679], ["N", 0.6667, 0.3333, 0.0679], ["N", 0.8333, 0.6667, 0.0679], ["N", 0.8333, 0.1667, 0.0679], ["Ga", 0.0, 0.5, 0.109], ["Ga", 0.1667, 0.8333, 0.109], ["Ga", 0.0, 0.0, 0.109], ["Ga", 0.1667, 0.3333, 0.109], ["Ga", 0.3333, 0.6667, 0.109], ["Ga", 0.3333, 0.1667, 0.109], ["Ga", 0.5, 0.5, 0.109], ["Ga", 0.6667, 0.8333, 0.109], ["Ga", 0.5, 0.0, 0.109], ["Ga", 0.6667, 0.3333, 0.109], ["Ga", 0.8333, 0.6667, 0.109], ["Ga", 0.8333, 0.1667, 0.109], ["N", 0.1667, 0.6667, 0.1225], ["N", 0.3333, 1.0, 0.1225], ["N", 0.1667, 0.1667, 0.1225], ["N", 0.3333, 0.5, 0.1225], ["N", 0.5, 0.8333, 0.1225], ["N", 0.5, 0.3333, 0.1225], ["N", 0.6667, 0.6667, 0.1225], ["N", 0.8333, 1.0, 0.1225], ["N", 0.6667, 0.1667, 0.1225], ["N", 0.8333, 0.5, 0.1225], ["N", 0.0, 0.8333, 0.1225], ["N", 1.0, 0.3333, 0.1225], ["Ga", 0.1667, 0.6667, 0.1635], ["Ga", 0.3333, 1.0, 0.1635], ["Ga", 0.1667, 0.1667, 0.1635], ["Ga", 0.3333, 0.5, 0.1635], ["Ga", 0.5, 0.8333, 0.1635], ["Ga", 0.5, 0.3333, 0.1635], ["Ga", 0.6667, 0.6667, 0.1635], ["Ga", 0.8333, 1.0, 0.1635], ["Ga", 0.6667, 0.1667, 0.1635], ["Ga", 0.8333, 0.5, 0.1635], ["Ga", 0.0, 0.8333, 0.1635], ["Ga", 1.0, 0.3333, 0.1635], ["N", 0.0, 0.5, 0.177], ["N", 0.1667, 0.8333, 0.177], ["N", 0.0, 0.0, 0.177], ["N", 0.1667, 0.3333, 0.177], ["N", 0.3333, 0.6667, 0.177], ["N", 0.3333, 0.1667, 0.177], ["N", 0.5, 0.5, 0.177], ["N", 0.6667, 0.8333, 0.177], ["N", 0.5, 0.0, 0.177], ["N", 0.6667, 0.3333, 0.177], ["N", 0.8333, 0.6667, 0.177], ["N", 0.8333, 0.1667, 0.177], ["Ga", 0.0, 0.5, 0.2181], ["Ga", 0.1667, 0.8333, 0.2181], ["Ga", 0.0, 0.0, 0.2181], ["Ga", 0.1667, 0.3333, 0.2181], ["Ga", 0.3333, 0.6667, 0.2181], ["Ga", 0.3333, 0.1667, 0.2181], ["Ga", 0.5, 0.5, 0.2181], ["Ga", 0.6667, 0.8333, 0.2181], ["Ga", 0.5, 0.0, 0.2181], ["Ga", 0.6667, 0.3333, 0.2181], ["Ga", 0.8333, 0.6667, 0.2181], ["Ga", 0.8333, 0.1667, 0.2181], ["N", 0.1667, 0.6667, 0.2315], ["N", 0.3333, 1.0, 0.2315], ["N", 0.1667, 0.1667, 0.2315], ["N", 0.3333, 0.5, 0.2315], ["N", 0.5, 0.8333, 0.2315], ["N", 0.5, 0.3333, 0.2315], ["N", 0.6667, 0.6667, 0.2315], ["N", 0.8333, 1.0, 0.2315], ["N", 0.6667, 0.1667, 0.2315], ["N", 0.8333, 0.5, 0.2315], ["N", 0.0, 0.8333, 0.2315], ["N", 1.0, 0.3333, 0.2315], ["H", 0.3333, 1.0, 0.2529], ["H", 0.1667, 0.1667, 0.2529], ["H", 0.3333, 0.5, 0.2529], ["H", 0.5, 0.8333, 0.2529], ["H", 0.6667, 0.6667, 0.2529], ["H", 0.6667, 0.1667, 0.2529], ["H", 0.8333, 0.5, 0.2529], ["H", 0.0, 0.8333, 0.2529], ["H", 1.0, 0.3333, 0.2529], ["O", 0.0165, 0.9482, 0.8496], ["O", 0.0156, 0.7017, 0.9195], ["O", 0.4994, 0.9891, 0.7984], ["Ti", 0.4746, 0.162, 0.7377], ["Ca", 0.2902, 0.4923, 0.8261], ["Ti", 0.6458, 0.1212, 0.8829], ["O", 0.1021, 0.4225, 0.7369], ["O", 0.3315, 0.8623, 0.6753], ["Ca", 0.5067, 0.4755, 0.7134], ["O", 0.4992, 0.6457, 0.6893], ["O", 0.2625, 0.1611, 0.8189], ["O", 0.0818, 0.1512, 0.7344], ["Ca", 0.7452, 0.4308, 0.7644], ["Ca", 0.9331, 0.096, 0.7785], ["O", 0.0831, 0.4512, 0.8598], ["O", 0.8293, 0.3028, 0.9174], ["O", 0.5023, 0.004, 0.6284], ["Ca", 0.2416, 0.1847, 0.7688], ["Ti", 0.9687, 0.3295, 0.8916], ["O", 0.2959, 0.0129, 0.8749], ["O", 0.6352, 0.1898, 0.756], ["Ti", 0.1922, 0.1644, 0.9434], ["O", 0.5544, 0.1747, 0.9086], ["O", 0.9596, 0.2039, 0.6903], ["Ca", 0.4757, 0.1634, 0.8221], ["O", 0.4601, 0.3133, 0.7474], ["O", 0.5178, 0.0037, 0.857], ["Ca", 0.8569, 0.0249, 0.9314], ["Ca", 0.9858, 0.3203, 0.6499], ["Ca", 0.6997, 0.4456, 0.6395], ["O", 0.1702, 0.3411, 0.6282], ["O", 0.0123, 0.0188, 0.6291], ["O", 0.7973, 0.1525, 0.6272], ["Ti", 0.9877, 0.8332, 0.9394], ["O", 0.0218, 0.5307, 0.9631], ["O", 0.5108, 0.0147, 0.9586], ["Ca", 0.8626, 0.9856, 0.71], ["Ca", 0.1494, 0.6586, 0.6507], ["Ca", 0.3415, 0.5148, 0.6565], ["O", 0.7845, 0.0694, 0.7433], ["O", 0.6723, 0.3126, 0.9625], ["O", 0.1652, 0.2986, 0.9622], ["Ca", 0.1955, 0.8879, 0.711], ["Ti", 0.8274, 0.6164, 0.7044], ["Ca", 0.9198, 0.7491, 0.8769], ["O", 0.4939, 0.8681, 0.7492], ["O", 0.805, 0.2539, 0.8642], ["O", 0.2434, 0.9005, 0.8205], ["O", 0.8451, 0.6881, 0.9629], ["Ti", 0.3258, 0.9841, 0.6501], ["O", 0.3666, 0.1556, 0.6281], ["O", 0.0133, 0.0018, 0.9628], ["O", 0.6734, 0.9861, 0.6806], ["Ti", 0.1909, 0.6257, 0.8787], ["Ti", 0.6545, 0.9957, 0.6436], ["O", 0.4925, 0.3437, 0.8555], ["O", 0.1151, 0.7232, 0.8648], ["Ca", 0.1679, 0.1292, 0.8765], ["O", 0.6981, 0.5478, 0.9138], ["O", 0.8551, 0.7927, 0.691], ["O", 0.647, 0.3858, 0.8081], ["O", 0.3221, 0.6603, 0.6278], ["Ti", 0.3019, 0.8834, 0.8551], ["Ti", 0.6258, 0.0081, 0.7696], ["O", 0.2046, 0.0073, 0.6726], ["Ca", 0.75, 0.2034, 0.7128], ["Ti", 0.6112, 0.4903, 0.8339], ["Ti", 0.6766, 0.1742, 0.9428], ["Ca", 0.9953, 0.8406, 0.6525], ["O", 0.3429, 0.7135, 0.8558], ["O", 0.3103, 0.6666, 0.9604], ["O", 0.6718, 0.0194, 0.9094], ["O", 0.8706, 0.4551, 0.7192], ["O", 0.7854, 0.5747, 0.8493], ["O", 0.1262, 0.3223, 0.7917], ["Ca", 0.3131, 0.4828, 0.9348], ["Ti", 0.1162, 0.2956, 0.7117], ["O", 0.2726, 0.3364, 0.6918], ["Ti", 0.1566, 0.6703, 0.9407], ["O", 0.1846, 0.8526, 0.6268], ["O", 0.1324, 0.4989, 0.6828], ["O", 0.6738, 0.8249, 0.9589], ["O", 0.0223, 0.6796, 0.6894], ["Ca", 0.5584, 0.8395, 0.8259], ["O", 0.2898, 0.7724, 0.9105], ["O", 0.737, 0.5953, 0.7361], ["O", 0.1263, 0.0032, 0.9186], ["O", 0.7228, 0.9645, 0.7957], ["O", 0.6831, 0.5085, 0.6814], ["O", 0.305, 0.0192, 0.7495], ["O", 0.2912, 0.2812, 0.9141], ["O", 0.1195, 0.5039, 0.9121], ["Ca", 0.5, 0.8266, 0.9324], ["O", 0.5186, 0.4981, 0.6297], ["O", 0.5175, 0.6494, 0.9141], ["O", 0.823, 0.6679, 0.6276], ["O", 0.1775, 0.6995, 0.7348], ["O", 0.8022, 0.1454, 0.9628], ["Ca", 0.8364, 0.4971, 0.9373], ["O", 0.9405, 0.4447, 0.7876], ["Ti", 0.1238, 0.982, 0.8187], ["Ca", 0.6668, 0.6982, 0.6582], ["Ca", 0.2056, 0.1865, 0.6519], ["Ti", 0.0631, 0.5548, 0.7126], ["O", 0.5264, 0.5948, 0.8258], ["Ca", 0.3011, 0.8276, 0.7751], ["Ti", 0.1036, 0.4593, 0.7763], ["O", 0.6613, 0.8526, 0.6269], ["O", 0.5187, 0.5193, 0.9605], ["Ti", 0.6547, 0.6572, 0.9354], ["O", 0.0475, 0.9776, 0.7859], ["O", 0.8479, 0.8233, 0.9175], ["O", 0.1682, 0.8297, 0.9608], ["Ca", 0.3318, 0.9971, 0.9248], ["Ca", 0.467, 0.8137, 0.7041], ["O", 0.0059, 0.1959, 0.8974], ["Ca", 0.8761, 0.4423, 0.8325], ["Ca", 0.5141, 0.3563, 0.901], ["O", 0.326, 0.151, 0.9618], ["O", 0.2472, 0.6084, 0.7928], ["O", 0.521, 0.1547, 0.7024], ["O", 0.9496, 0.4806, 0.6281]]}, "definitions": "The barrier for holes is the channel's valence edge less the insulator's, and that for electrons is the insulator's conduction edge less the channel's. By our own rule, the glass's valence edge passes over one filled level for every 20 anions, which in oxides usually puts it 0.2 to 0.7 eV under the highest, and with nitrogen can put it further. Its conduction edge passes over up to as many empty levels that are spread over fewer than ten atoms.", "run_times": ["r²SCAN and HSE06 on the channel's crystal (4 atoms): 11 s on 16 vCPUs (Intel Xeon).", "melt, quench and vibrations of the glass with PET-MAD, 6 runs (108 atoms): 1,828 to 1,943 s each on 4 vCPUs (AMD EPYC).", "r²SCAN relaxation of the glass in the DFT code, 6 runs (108 atoms): 170 to 753 s each on 16 vCPUs (AMD EPYC, Intel Xeon).", "levels of the glass in the DFT code, once with HSE06 and twice with dielectric-dependent PBE0, 6 runs (108 atoms): 351 to 775 s each on 16 vCPUs (AMD EPYC, Intel Xeon).", "melt and quench of the insulator on the channel with PET-MAD, 10 runs (290 atoms): 640 to 1,522 s each on 16 vCPUs (AMD EPYC, Intel Xeon).", "r²SCAN relaxation of the stack in the DFT code, 10 runs (380 atoms): 439 to 1,402 s each on 16 vCPUs (Intel Xeon)."]}